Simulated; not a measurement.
{"formula": "Sr2YCu2AlO7", "space_group": "Ima2", "property": "dielectric response", "method": {"name": "r²SCAN finite displacements for the vibrations and the Born charges, by forces and Berry phases, and HSE06 perturbation theory for the electronic permittivity, at 0 K, in its magnetic order", "program": "dft", "known_error": "In our tests of this method on magnetic insulators in which HSE06 gave a value, most of them with a U, the electronic permittivity was typically 5% from the measured one (12 crystals, whose mean errors reached 10%), and the static one typically 7% (15, many measured at room temperature, whose mean errors reached 21%)."}, "notes": ["Perturbation theory here doesn't take r²SCAN with spin, so the electronic permittivity is HSE06's, on the same structure.", "The indices and the reflectance, at normal incidence, hold well below the gap and above the vibrations, and the polarisability is by Clausius and Mossotti's relation. A single permittivity is a mean over directions, and the single index and the reflectance follow from the mean electronic permittivity. The principal indices are listed lowest first, and the birefringence is their spread.", "Tensors have x along a and y in the plane of a and b, and a Born tensor is that of the atom at its site's listed position, with a row for each direction of the field. An element's sites are numbered in the structure's order.", "The listed frequencies are harmonic, at Γ and transverse, with each degenerate set given once. Stability away from Γ wasn't calculated.", "The static permittivity is for a cell that keeps its shape, so it leaves out any part from a piezoelectric strain.", "The remaining notes are on the crystal's structure and ground state.", "A non-collinear magnetic order, of which none was calculated, may be lower.", "r²SCAN can choose the wrong magnetic order, or give one to a crystal that really has none."], "caution": "Some of these results are doubtful; see the notes after them.", "values": {"static_permittivity": 13.7, "electronic_permittivity": 4.0, "ionic_permittivity": 9.73, "refractive_index": 2.0, "principal_refractive_indices": [1.869, 2.051, 2.073], "birefringence": 0.203, "reflectance_below_the_gap": 0.111, "electronic_polarisability_Å3_per_formula_unit": 19.8, "static_permittivity_tensor": [[11.7, 0, 0], [0, 12.9, 0], [0, 0, 16.6]], "electronic_permittivity_tensor": [[3.49, 0, 0], [0, 4.3, 0], [0, 0, 4.21]], "born_charges_e": [{"site": "Sr", "mean": 2.54, "tensor": [[2.66, -0.09, 0.08], [-0.06, 2.53, -0.01], [0.05, -0.02, 2.44]]}, {"site": "Y", "mean": 3.61, "tensor": [[3.11, 0.05, 0], [0.05, 3.9, 0], [0, 0, 3.83]]}, {"site": "Cu", "mean": 1.91, "tensor": [[1.03, 0.04, 0.03], [-0.07, 2.47, -0.03], [0.01, 0.03, 2.24]]}, {"site": "Al", "mean": 2.6, "tensor": [[3.18, 0, 0], [0, 2.2, 0.06], [0, 0.09, 2.42]]}, {"site": "O1", "mean": -2.12, "tensor": [[-2.31, 0, 0], [0, -1.86, 0.35], [0, 0.37, -2.18]]}, {"site": "O2", "mean": -2.2, "tensor": [[-1.52, -0.02, -0.02], [-0.02, -2.66, 0.49], [-0.02, 0.46, -2.43]]}, {"site": "O3", "mean": -2.1, "tensor": [[-1.45, 0, 0.01], [-0.02, -2.45, -0.41], [0.02, -0.51, -2.4]]}, {"site": "O4", "mean": -2.2, "tensor": [[-2.71, 0.32, 0.09], [0.3, -2.01, -0.01], [0.12, -0.01, -1.89]]}], "infrared_active_frequencies_cm-1": [76, 81, 85, 90, 115, 117, 121, 130, 130, 138, 142, 150, 155, 165, 167, 177, 181, 182, 184, 189, 204, 208, 215, 229, 240, 240, 247, 271, 301, 306, 309, 309, 322, 330, 333, 334, 353, 361, 377, 418, 433, 438, 447, 449, 453, 478, 512, 579, 596, 599, 601, 618, 673, 730, 748, 781, 812], "permittivity_that_each_adds": [0.03, 0.28, 0.0, 0.01, 1.11, 0.05, 0.01, 0.23, 0.01, 0.35, 0.01, 0.05, 0.0, 0.76, 0.05, 0.14, 0.85, 0.99, 0.0, 0.01, 0.77, 0.03, 0.11, 0.0, 0.92, 0.01, 0.01, 0.05, 0.03, 0.0, 0.04, 0.05, 0.17, 0.0, 0.02, 0.59, 0.62, 0.07, 0.23, 0.11, 0.03, 0.0, 0.0, 0.0, 0.0, 0.04, 0.01, 0.03, 0.0, 0.16, 0.26, 0.11, 0.06, 0.0, 0.06, 0.02, 0.15], "other_optical_frequencies_cm-1": [84, 121, 124, 138, 146, 167, 174, 193, 245, 308, 329, 370, 379, 416, 513, 601, 623, 775], "highest_polar_longitudinal_frequency_cm-1": 875}, "structure": {"cell": {"a": 22.528, "b": 5.487, "c": 5.359}, "sites": [["Sr", "8c", 0.1528, 0.0173, 0], ["Y", "4a", 0, 0, 0.0027], ["Cu", "8c", 0.0729, -0.0006, 0.5035], ["Al", "4b", 0.25, 0.5742, 0.9665], ["O", "4b", 0.25, 0.6476, 0.6407], ["O", "8c", 0.0626, 0.2451, 0.249], ["O", "8c", 0.0659, 0.7459, 0.2578], ["O", "8c", 0.1799, 0.0514, 0.5239]], "relaxed_in": "r²SCAN", "starting_structure": "a calculated one from the Materials Project"}, "ground_state": {"method": "r²SCAN", "program": "dft", "energy_above_hull_meV_per_atom": 7, "magnetic_order": "antiferromagnetic"}, "notes_on_the_results": {"notes": ["Of the 9.73 that the ions add to the mean permittivity, 1.11 comes from the vibration at 115 cm⁻¹ (kinetic energy 53% Sr, 31% O and 13% Al), 0.99 from that at 182 cm⁻¹ (80% O and 10% Sr) and 0.92 from that at 240 cm⁻¹ (66% O, 20% Sr and 12% Al). The lowest vibration that adds 0.1 or more is at 81 cm⁻¹ (97% O), and adds 0.28. The polar vibrations' mean frequency, weighted by what each adds and taken over inverse squares, is 175 cm⁻¹.", "The lowest optical vibration's kinetic energy is 81% Sr and 13% Cu, and the highest one's 51% O and 49% Al.", "Where the gap without exact exchange is narrow or closed, as it is here, HSE06's electronic permittivity can be far off.", "Whether it has a gap depends on its magnetic state, since it is a metal in at least one other that was tried.", "For comparison, the crystal was relaxed again and calculated wholly in PBEsol, with a U of 7 eV on Cu. Its volume there is 0.7% smaller. Its gap on the k-mesh is then 0.89 eV. That gives a mean electronic permittivity of 5.45 and a static one of 16.1, with the lowest vibration at 72 cm⁻¹. That relaxation, and any run in PBEsol with phonons or Berry phases, count in this record's times, but not in its values.", "The remaining notes are on the crystal's structure and ground state.", "Without a U, the gap in r²SCAN of a compound with moments on an open d shell can be several times too narrow."]}, "run_times": {"this_property": ["r²SCAN finite-difference Γ-point phonons with their ground state (26 atoms, 64 k-points, spin-polarised): 42 min on 16 vCPUs (Intel Xeon).", "r²SCAN single point with Berry-phase polarisation, 42 runs (26 atoms, 7×7×7 k-mesh, spin-polarised): 63 s to 6.6 min each on 16 vCPUs, summing to 2.6 h.", "HSE06 single point (26 atoms, 25 k-points, spin-polarised): 2.2 min on 16 vCPUs (Intel Xeon).", "HSE06 DFPT permittivity and Born charges with their ground state (26 atoms, 25 k-points, further k-points of its own for the field's response, spin-polarised): 24 min on 32 vCPUs (Intel Xeon).", "PBEsol+U single point, 2 runs (26 atoms, 25 k-points, spin-polarised): 28 to 45 s each on 4 vCPUs (Intel Xeon).", "PBEsol+U single point (26 atoms, 147 k-points, spin-polarised): 90 s on 16 vCPUs (Intel Xeon).", "PBEsol+U search for the lowest filling of the orbitals (26 atoms, 9 k-points, spin-polarised, light settings): 27 s on 4 vCPUs (Intel Xeon).", "PBEsol+U relaxation (26 atoms, 25 k-points, spin-polarised, 7 steps): 25 s on 16 vCPUs (Intel Xeon).", "PBEsol+U single point with band energies, 3 runs (26 atoms, 147 k-points, spin-polarised): from 71 s (bands at 15 k-points) to 1.9 min (bands at 46 k-points) on 16 vCPUs (Intel Xeon), summing to 4.9 min.", "PBEsol+U DFPT Γ-point phonons, permittivity and Born charges with their ground state (26 atoms, 64 k-points, further k-points of its own for the field's response, spin-polarised): 16 min on 16 vCPUs (Intel Xeon).", "Together these used 72 vCPU-hours."]}}